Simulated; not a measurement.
{"formula": "Y3Ge6N11", "space_group": "P4bm", "property": "piezoelectric response", "method": {"name": "r²SCAN, from the Berry phases and stresses of strained cells, the Born charges and the vibrations at Γ, at 0 K", "program": "dft", "known_error": "In our tests of r²SCAN on three crystals like wurtzite, d₃₃ was 2 to 20% from the measured one, and a soft crystal's coefficients, or those whose electrons' and atoms' parts largely cancel, can be much further off."}, "notes": ["The remaining notes are on the crystal's structure and ground state.", "The gap in r²SCAN is typically 20 to 30% too narrow, by our tests."], "values": {"largest_longitudinal_e_C_per_m2": null, "largest_longitudinal_d_pC_per_N": null, "largest_shear_d_pC_per_N": null, "size_of_hydrostatic_d_pC_per_N": null, "largest_longitudinal_g_mV_m_per_N": null, "largest_thickness_coupling_k2_percent": null, "largest_shear_thickness_coupling_k2_percent": null, "largest_clamped_film_e31f_C_per_m2": null, "largest_harvesting_figure_GPa": null, "e_C_per_m2": null, "d_pC_per_N": null}, "structure": {"cell": {"a": 10.261, "c": 5.107}, "sites": [["Y", "2a", 0, 0, 0], ["Y", "4c", 0.1824, 0.6824, 0.0075], ["Ge", "4c", 0.379, 0.879, 0.0792], ["Ge", "8d", 0.0799, 0.2071, 0.5624], ["N", "2b", 0.5, 0, 0.1345], ["N", "4c", 0.3506, 0.8506, 0.726], ["N", "8d", 0.0795, 0.8165, 0.7082], ["N", "8d", 0.0857, 0.2123, 0.2026]], "relaxed_in": "r²SCAN", "starting_structure": "a calculated one from the Materials Project"}, "ground_state": {"method": "r²SCAN", "program": "dft", "energy_above_hull_meV_per_atom": 34, "magnetic_order": "none"}, "notes_on_the_results": {"notes": ["No reliable coefficients were found. A vibration at Γ is imaginary, at 150i cm⁻¹, so in r²SCAN the crystal would distort, unless zero-point motion or heat holds it. The response to a strain is given only at a minimum. That vibration's kinetic energy is 92% N. Moving the atoms along the vibration at 150i cm⁻¹ would lower the space group to Cm or Pc, or further, depending on how its components are combined."]}, "run_times": {"this_property": ["r²SCAN DFPT Γ-point phonons, permittivity and Born charges with their ground state (40 atoms, 24 k-points, further k-points of its own for the field's response): 8 s on one H100 GPU."]}}